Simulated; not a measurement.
{"property": "migration barrier of a dopant or an impurity", "host": "GaAs", "host_structure": "zinc-blende", "guest": "Co", "defect": "interstitial Co", "charge": 1, "unpaired_electrons": 2, "choice_of_charge": "A rough first look in r²SCAN tried the charges +2, +1 and 0, and set aside +2, for which it had no lowest form that held its carriers. This one was taken as the lowest of the rest over part of the gap. It needn't be the stable one at a given Fermi level.", "definition": "The highest point of the lowest path that was found on which the guest can travel without end in at least one direction, counted from the defect's lowest form (a form is a relaxed local minimum), at a fixed charge and spin. As for diffusion in equilibrium, the path needn't pass through that form, though a guest that starts there has to get out of it first. The guest may take a host atom's site while that atom stays beside it (within 3.3 Å for the lowest form, unless the path has a lower one, and about 4.7 Å on the way, or 0.3 Å more in the larger cell). It leaves out the energy to form the defect, and any trapping at others.", "method": "Plane-wave PAW DFT in our DFT code, on the host's r²SCAN lattice, with the supercell fixed and all atoms free. Forms were relaxed from many starts and joined by climbing-image elastic bands, in r²SCAN at 420 eV, in 64 sites with 2×2×2 k-points. The search then went on from its low forms and hops in 216 sites with one mean-value k-point. In all it took 66 relaxations and 28 bands in r²SCAN. r²SCAN's barrier is from single points on the deciding structures, at 520 eV with 2×2×2 k-points. HSE06's adds to each of those the change from r²SCAN to HSE06 in the 64-site cell, where both relaxed the forms and the bands. HSE06 had no search of its own. The number of unpaired electrons was held, and a path on which it changes could be lower. A charged cell has a uniform background, and no correction, which would nearly cancel in a barrier. There is no zero-point, thermal, spin–orbit or added dispersion term.", "known_errors": "Against measured barriers of interstitials, r²SCAN missed 13 in covalent semiconductors, mostly silicon, by 0.11 eV on average (at worst 0.75 too low); 5 of H, Li and He in TiO₂, SnO₂ and In₂O₃ by 0.42 eV on average (at worst 1.15 too low); and 10 loosely measured ones, most in nitrides, by 0.43 eV on average (at worst 1.15 too low). HSE06 did about as well. None was of a halogen or in HfO₂, ZrO₂ or Al₂O₃, and a measured barrier can include trapping or be along a harder direction. The search can miss a lower form or path. A second one, with other random starts and twice the effort, moved 3 of 97 barriers by over 0.1 eV. VASP, on the same structures, came within 0.02 eV of 18 r²SCAN barriers of closed-shell defects in hosts with a gap, on average, and 0.11 at worst.", "doubts": ["Some of these results are doubtful; see the notes after them."], "migration_barrier_eV": {"r2SCAN": 0.54, "HSE06": 0.6}, "r2SCAN_barrier_is_for_travel": "in all three dimensions", "directions": {"about": "These are r²SCAN's as relaxed, and those by extent count from form A. Directions and planes are in the conventional cell, and stand for their equivalents, which together may span more dimensions than one path does. All but the lowest had a lighter search, and so are upper bounds.", "r2SCAN_barriers_by_extent_of_travel_eV": {"in all three dimensions": 0.54}}, "path": {"about": "Structures and energies here are r²SCAN's as relaxed, before the final single points, and energies count from form A. A letter stands for all of a form's copies by symmetry, and a hop may be taken either way. Up to five of the lowest forms are listed, with those on the path. Other atoms than those named may lie well off their sites.", "forms": {"A": {"r2SCAN_energy_eV": 0.0, "is": "Co between the sites. Nearest to the guest are 4 Ga at 2.54 to 2.56 Å and 6 As at 2.82 to 2.84 Å."}, "B": {"r2SCAN_energy_eV": 0.35, "is": "Co between the sites. Nearest to the guest are 3 As at 2.37 to 2.44 Å and 3 Ga at 2.45 to 2.53 Å."}, "C": {"r2SCAN_energy_eV": 0.35, "is": "Co between the sites. Nearest to the guest are 4 As at 2.49 to 2.51 Å and 6 Ga at 2.86 to 2.90 Å."}, "D": {"r2SCAN_energy_eV": 0.37, "is": "Co between the sites. Nearest to the guest are 3 As at 2.39 to 2.43 Å and 3 Ga at 2.58 Å."}}, "hops": [{"hop": 1, "between": ["A", "B"], "largest_moves": "Co by 1.4 Å", "r2SCAN_energies_along_it_eV": [0.0, 0.15, 0.54, 0.4, 0.37], "is_the_highest": true, "its_moments_or_occupations_change_on_the_way": true}, {"hop": 2, "between": ["B", "C"], "largest_moves": "Co by 1.1 Å", "r2SCAN_energies_along_it_eV": [0.37, 0.41, 0.41, 0.41, 0.35]}], "a_sequence_of_hops_that_repeats": [1, 2, 2, 1], "at_the_highest_saddle": "Nearest to the guest are 1 Ga at 2.34 Å, 3 As at 2.43 to 2.55 Å and 2 Ga at 2.56 Å."}, "r2SCAN_as_relaxed_by_sites_in_the_supercell_eV": {"64": 0.54, "216": 0.54, "64, for the larger cell's form and saddle": 0.54}, "structures": {"about": "The cells are the host's r²SCAN ones. The atoms are those within 4.5 Å of the guest, in Å from it, as r²SCAN relaxed them. The saddle needn't lie beside the lowest form.", "space_group": "F-43m (216)", "conventional_cell_ang": [[5.667, 0.0, 0.0], [0.0, 5.667, 0.0], [0.0, 0.0, 5.667]], "supercell_ang": [[0.0, 0.0, 17.001], [17.001, 0.0, 0.0], [0.0, 17.001, 0.0]], "lowest_form": ["Co 0.00 0.00 0.00", "Ga 1.47 1.47 -1.47", "Ga -1.48 1.46 1.48", "Ga 1.47 -1.48 1.48", "Ga -1.48 -1.48 -1.47", "As -0.01 2.82 0.00", "As 2.83 -0.01 0.01", "As -0.01 -0.01 -2.83", "As -0.01 -0.01 2.84", "As -2.84 -0.01 0.01", "As -0.01 -2.84 0.01"], "highest_saddle": ["Co 0.00 0.00 0.00", "Ga -0.95 -0.89 -1.95", "As 0.59 -2.33 -0.34", "As -2.36 0.61 -0.35", "As 0.55 0.56 2.43", "Ga 2.12 -0.94 1.09", "Ga -0.96 2.12 1.07", "Ga 1.95 1.98 -1.77", "As 0.55 0.58 -3.23", "As 3.41 0.56 -0.37", "As 0.54 3.43 -0.38", "Ga -0.88 -3.71 1.07", "Ga -3.73 -0.86 1.07", "As -2.30 -2.27 2.46", "Ga -0.88 -0.86 3.87"]}, "notes_on_the_results": {"doubts": ["The search reached its limit of time before it had tried every likely hop, so a lower path is likelier than usual."]}, "warnings_in_any_run_including_those_set_aside": {"cutoff_below_recommended": "The cutoff of 420 eV is below the recommended 500 eV.", "changed_orbitals": "An atom's p, d or f electrons moved to other orbitals or atoms between two SCF runs.", "neb_electronic_states": "The barrier may be based on energies from two different electronic states.", "neb_end_point": "The last end point is at least 0.354 eV higher than another geometry on the same side of the energy maximum, so the barrier from this end point is underestimated."}, "run_times": ["a first look at one charge, with several r²SCAN relaxations side by side, in our DFT code (65 atoms): 2,532 s on 16 vCPUs (AMD EPYC).", "a stretch of the search, which is many r²SCAN relaxations and elastic bands, in our DFT code, 9 runs (65 to 217 atoms): 1,229 to 9,011 s each on 32 vCPUs (AMD EPYC, Intel Xeon).", "r²SCAN single point, in our DFT code, 4 runs (65 atoms): 42 to 160 s each on 16 vCPUs (AMD EPYC).", "r²SCAN single point, at the higher cutoff and on the finer mesh, in our DFT code, 3 runs (217 atoms): 706 to 1,795 s each on 32 vCPUs (AMD EPYC).", "relaxations in r²SCAN and then in HSE06, in our DFT code (65 atoms): 961 s on 16 vCPUs (AMD EPYC).", "elastic bands in r²SCAN and then in HSE06, with their ends' relaxations, in our DFT code, 4 runs (65 atoms): 2,445 to 10,113 s each on 32 vCPUs (AMD EPYC, Intel Xeon).", "HSE06 single point, in our DFT code (65 atoms): 765 s on 16 vCPUs (AMD EPYC).", "HSE06 single point, in our DFT code (65 atoms): 600 s on 32 vCPUs (AMD EPYC)."]}